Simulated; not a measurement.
{"formula": "ScAlTeO6", "space_group": "P-31c", "property": "point defect", "of": {"defect": "Al on Sc's site"}, "method": {"name": "HSE06 supercell at one k-point, with the atoms held where r²SCAN left them after a search in PBEsol, and corrected for its size", "program": "VASP 6.6.1, with our DFT code for the band gap and the permittivities, and pydefect 0.10.1 for the correction", "known_error": "This sort of defect wasn't checked systematically, but donors' levels deeper than 0.1 eV were 0.3 eV from measured ones on average, and anion vacancies' 0.5 eV; it binds localised holes less deeply than our study in r²SCAN, by up to 2 eV in the widest gaps."}, "notes": ["Charges from +2 to −2 were calculated, in a supercell of 72 atoms whose images lie 9.9 Å apart. There, at one mean-value k-point, away from Γ, VASP relaxed 14 defect structures with PBEsol, and then, with r²SCAN, the best at each charge that the defect held. A relaxation stops, often at its first step in the second functional, once it is predicted to gain under 4 meV more in the first or 8 meV in the second, and that gain is counted. One that runs out of steps may have up to 50 meV left. The size correction (after Kumagai and Oba) uses a static permittivity of 13.3 to 13.4 by axis.", "VASP then ran HSE06 on four of the defect's structures and on the perfect cell, with the atoms held. Those are the states that were stable in r²SCAN or might become so, and the hybrid hasn't tested any other charge. The valence-band top is the perfect cell's highest level, moved by r²SCAN's step from its k-point to the true top, and the gap of 5.3 eV is HSE06's by our DFT code. These values leave out spin–orbit coupling, which hardly changes the ground state's gap.", "An electron that might trap itself beside it wasn't sought.", "The remaining notes are on the crystal's structure and ground state.", "The gap in r²SCAN is typically 20 to 30% too narrow, by our tests."], "caution": "Some of these results are doubtful; see the notes after them.", "structure": {"cell": {"a": 4.957, "c": 9.149}, "sites": [["Sc", "2b", 0, 0, 0], ["Al", "2c", "1/3", "2/3", 0.25], ["Te", "2d", "2/3", "1/3", 0.25], ["O", "12i", 0.0026, 0.355, 0.1361]], "relaxed_in": "r²SCAN", "starting_structure": "a calculated one from the Alexandria database"}, "values": {"stable_charges": null, "transition_levels": null}, "ground_state": {"method": "r²SCAN", "program": "our DFT code", "energy_above_hull_meV_per_atom": 24, "magnetic_order": "none"}, "notes_on_the_results": {"notes": ["Its levels in HSE06 aren't settled, since the study in r²SCAN, with self-interaction taken out, traps a hole on it, and the hybrid binds it less than that study does, and by under 0.6 eV if at all, on a structure from that study.", "Counting from the valence-band top, the study from r²SCAN's energies, in the same gap, has (+1/0) at 1.00 eV; (0/−2) at 4.51 eV. That study's energy at a charge of +1 isn't plain r²SCAN's, whose self-interaction tends to spread a carrier. The trapped hole's energy is taken from its orbital, as calculated in the same structure without that carrier. Not all of that study's levels are settled.", "These further numbers aren't settled. By HSE06's own states, at +1, 0, −1 and −2, (+1/0) lies 0.55 eV above the valence-band top, and (0/−2) lies 0.81 eV below the conduction-band bottom."]}, "run_times": {"this_property": ["Our DFT code, r²SCAN single point (18 atoms, 75 k-points): 7 s on 4 vCPUs (AMD EPYC).", "Our DFT code, HSE06 single point with band energies (18 atoms, 32 k-points, bands at 3 k-points): 35 s on 16 vCPUs (AMD EPYC).", "Our DFT code, r²SCAN single point with band energies (18 atoms, 144 k-points, bands at 4 k-points): 12 s on 4 vCPUs (AMD EPYC).", "Our DFT code, r²SCAN DFPT Γ-point phonons, permittivity and Born charges with their ground state (18 atoms, 75 k-points, further k-points of its own for the field's response): 35 s on 16 vCPUs (AMD EPYC).", "pydefect, finite-size charge corrections, 22 runs: 1 to 3 s each on 4 vCPUs (AMD EPYC), summing to 44 s.", "Its runs, timed or not, include those on the perfect crystal, and the semilocal search for the defect's structures."]}}